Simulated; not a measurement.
{"formula": "Fr2H2Se", "space_group": "C2/c", "property": "relaxed structure and formation energy", "method": {"name": "r²SCAN+rVV10", "program": "dft", "known_error": "On compounds with a large volume per atom in our tests, it missed measured formation enthalpies by 0.06 eV per atom and volumes by 1.7% on average."}, "notes": ["The values with spin–orbit coupling rest on a further run, with no atom moved. All the others leave it out.", "The hull is built from a list of measured and predicted phases of these elements, in the same method. Most of those were relaxed by a learned potential and then loosely by DFT, which in a few left the potential's cell as it was.", "The formation energy leaves out zero-point energy, which matters with so much hydrogen.", "Our list of phases has no other structure of this formula, so none was compared.", "Nearly all the compounds of Fr from which the hull is built are copies of like elements' compounds, so a missing competing phase is likelier than usual.", "Francium has no stable isotope, so this crystal is radioactive.", "The gap in r²SCAN+rVV10 is typically 20 to 30% too narrow, by our tests."], "values": {"formation_energy_eV_per_atom": -0.757, "energy_above_hull_meV_per_atom": 0, "band_gap_eV": 2.72, "gap_is_direct": false, "least_direct_gap_eV": 3.02, "density_g_per_cm3": 5.72, "volume_Å3_per_atom": 30.6, "magnetic_order": "none", "formation_energy_with_spin_orbit_eV_per_atom": -0.762, "band_gap_with_spin_orbit_eV": 2.71, "least_direct_gap_with_spin_orbit_eV": 2.95, "dimensions_of_bonding": 3, "is_polar": false, "nearest_neighbours_Å": {"H–H": 0.75, "Fr–H": 3.46, "Fr–Se": 3.65}, "neighbours": {"Fr": "4 H at 3.46 to 3.50 Å and 4 Se at 3.65 to 3.71 Å [FrH₄Se₄ cube]", "H": "1 H at 0.75 Å and 4 Fr at 3.46 to 3.50 Å", "Se": "8 Fr at 3.65 to 3.71 Å"}, "lowest_mixture_of_other_formulas": [{"formula": "Fr2Se", "space_group": "Pnma", "share_of_atoms": 0.6, "formation_energy_eV_per_atom": -1.234, "structure_is_by_analogy": true}, {"formula": "H2", "space_group": "I4/mmm", "share_of_atoms": 0.4, "formation_energy_eV_per_atom": -0.004, "structure_is_from": "the Materials Project"}], "energy_above_that_mixture_meV_per_atom": -15}, "structure": {"cell": {"a": 10.511, "b": 5.973, "c": 10.419, "beta": 110.67}, "sites": [["Fr", "8f", 0.126, 0.2376, 0.1263], ["H", "8f", 0.225, 0.2945, 0.4816], ["Se", "4e", 0, 0.7317, 0.25]], "relaxed_in": "r²SCAN+rVV10", "before_relaxation": {"source": "a guess, made by putting other elements into another crystal's structure, with its cell estimated from like compounds, by learned potentials and a fit to DFT's volumes", "space_group": "C2/c", "cell": {"a": 10.711, "b": 6.064, "c": 10.614, "beta": 110.86}, "sites": [["Fr", "8f", 0.1263, 0.233, 0.1267], ["H", "8f", 0.2238, 0.2929, 0.4809], ["Se", "4e", 0, 0.7268, 0.25]]}}, "notes_on_the_results": {"notes": ["DFT reaches this structure both by itself and after a learned potential has taken the relaxation's first steps. No distortion of lower symmetry was looked for, except any that an order of spins or orbitals brings, so the crystal may be unstable against one.", "The formation energy is relative to bcc Fr (a calculated form, as the solid has never been made), H₂ molecules and trigonal Se.", "The relaxed crystal is itself among the listed phases, one built by analogy with a form of Cs₂H₂Se.", "No moments survive from a start with parallel spins.", "The band gap is indirect, from the zone-boundary point k = (0.5, 0.5, −0.5) to a point near k = (0.21, 0.22, 0.2). The least direct gap lies at a point near k = (0.23, 0.25, 0.14). Here k is in the reciprocal axes of the conventional cell."]}, "run_times": {"relaxation_and_ground_state": ["The learned potential PET-MAD, first guess at the structure, which DFT may not use (10 atoms): 14 s on 4 vCPUs (Intel Xeon).", "r²SCAN+rVV10 single point, 3 runs (10 atoms): from 32 s (24 k-points) to 89 s (30 k-points, spin-polarised) on 4 vCPUs (Intel Xeon), summing to 3.4 min.", "r²SCAN+rVV10 relaxation, 2 runs (10 atoms): 28 s (147 k-points, 2 steps) and 2.9 min (30 k-points, 18 steps) on 16 vCPUs (Intel Xeon).", "r²SCAN+rVV10 relaxation, 2 runs (10 atoms, 24 k-points): 61 s (3 steps) and 71 s (4 steps) on 4 vCPUs (Intel Xeon).", "r²SCAN+rVV10 single point with band energies (10 atoms, 32 k-points, bands at 79 k-points): 21 s on 16 vCPUs (Intel Xeon).", "r²SCAN+rVV10 single point with band energies (10 atoms, 32 k-points, bands at 23 k-points): 50 s on 4 vCPUs (Intel Xeon).", "r²SCAN+rVV10+SOC single point with band energies (10 atoms, 24 k-points, bands at 13 k-points): 48 s on 16 vCPUs (Intel Xeon).", "Together these used 98 vCPU-minutes."]}}